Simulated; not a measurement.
{"subject": "Diffusion of Ar along the Σ9 (114)[1-10] symmetric tilt boundary of Mo (bcc)", "series": ["Solutes and the host's own atoms diffusing along the Σ9 (114)[1-10] symmetric tilt boundary of Mo (bcc), in which the moving element changes", "Diffusion of Ar along grain boundaries of Mo (bcc), in which the boundary changes", "Diffusion of Ar along the Σ9 (114)[1-10] symmetric tilt boundary of metals, in which the host changes"], "method": "Plane-wave PAW r²SCAN, at a cutoff of 450 eV, with no spin–orbit coupling, zero-point energy, tunnelling or entropy. The periodic cell has 144 sites and one defect, 8.9 Å from its images. Its size is fixed, as are the atoms at its second boundary, 13.6 Å away. The perfect crystal's cell has 128 sites, and meshes that are about as dense. A learned potential proposed the defect's forms and the hops between them, some of several atoms at once, within about 4.5 Å of the boundary. An optimiser of ours then relaxed on r²SCAN's forces the forms that might be lowest, and the forms and saddles of the lowest routes, aiming at 0.03 eV/Å, on 5 k-points and with a Gaussian smearing of 0.25 eV. Those runs had no spin. It passed by those of the host's hops that the potential, corrected by the case's DFT results, put about 0.3 eV or more under their route's top. For some lesser hop it found only a path that stays under the route's top, and no saddle. Hops in which atoms pass from site to site in a ring round the cell were left out. Each relaxed hop was traced from end to end, in steps that move no atom by more than about 1 Å, so a short one may have no points but its ends and its top. No frequencies were calculated. Each energy is a single point on 24 k-points, with a search for lower electronic states, extrapolated from a smearing of 0.15 eV. There the program solves a few k-points and interpolates to the rest, and the search's trials take a coarser mesh. The other methods are such single points on r²SCAN's deciding structures, on 24 k-points, scaled to their own volume of Mo: PBEsol (330 eV, lengths × 0.9932) and RPBE (330 eV, lengths × 1.008). Lengths, charges and moments are r²SCAN's. A route is a chain of hops that carries Ar on without end, at least partly along the named direction, and its migration barrier is its highest point over that defect's lowest form. A guest and its vacancy or extra atom travel together, within about half the cell's width, so routes on which they part are left out. Each activation energy counts from the lowest state in its own cell, so where the boundary binds the mover it can have a higher one than the crystal and still carry more. An activation energy adds the cost of forming that defect from the lowest state of Ar in the same cell, with the host's atoms taken from or given to the perfect crystal.", "known_errors": "In random cases without a gap, a second search, twice as hard and on another potential, changed the easiest direction's value by 0.03 eV on average (2% of the mean value), and by over 0.1 eV in 4 of 32, and the other direction's by 0.02 eV on average (1% of the mean value), and by over 0.1 eV in 3 of 32. In tests, mostly of metals' grain boundaries, a new search in a cell of about twice the area changed the easiest direction's value by 0.15 eV on average (8% of the mean value), and by over 0.1 eV in 7 of 12, and the other direction's by 0.13 eV on average (6% of the mean value), and by over 0.1 eV in 3 of 11. One ordered boundary or interface at 0 K isn't a real one, which is more disordered and has many routes.", "lab_check": "This sort missed its lab check, of activation energies in metals. Differences between guests in one metal were off by 0.41 eV, or 148% of their measured size. Differences between metals' self-diffusion were off by 0.50 eV, or 54% of their measured size. Most guests' measurements are of the triple product, which includes segregation, and were compared with the route's top over the guest in the perfect crystal. The median of three of our higher-energy boundaries stood for a polycrystal. Each was taken in its easiest direction, though a real polycrystal needs the harder ones too.", "clean_boundary": {"method": "r²SCAN", "crystal": "bcc", "sigma": 9, "disorientation_deg": 38.94, "energy_J_m2": 2.092, "excess_volume_A": 0.28, "work_of_separation_J_m2": 4.62, "roomiest_hole_radius_A": 2.16, "roomiest_hole_radius_in_the_bulk_A": 1.76, "repeat_in_coincidence_cells": 1, "found_by": "A search of 4,079 trials on interatomic potentials, ranked by the learned PET-MAD, varied the grains' slide, the boundary's number of atoms and its repeat, at the crystal's composition. r²SCAN relaxed the lowest candidates, and this is the lowest of those that ended soundly, or the simplest that ties with it."}, "doubts": ["Some of these results are doubtful; see the notes after them."], "in_the_perfect_crystal": [{"defect": "Ar on a site", "searched": {"PET-MAD": {"starts": 5, "forms": 1}, "r²SCAN": {"forms": 1}}, "forms": [{"form": "A", "Ar": {"neighbours_A": {"Mo": [2.77, 2.77, 2.77, 2.78, 2.78, 2.78, 2.78, 2.78, 3.2, 3.2, 3.2, 3.2, 3.2, 3.2]}, "next_atom_beyond_those_A": 4.46, "Voronoi_volume_A3": 16.5, "from_the_nearest_Mo_site_A": 0.0, "Bader_charge_e": -0.3}, "over_the_lowest_form_eV": {"r²SCAN": 0.0}}], "lowest_form_over_the_lowest_state_of_Ar_here_eV": {"r²SCAN": 0.0, "PBEsol": 0.0, "RPBE": 0.0}}, {"defect": "Ar in place of Mo, with one Mo vacancy", "searched": {"PET-MAD": {"starts": 25, "forms": 6, "paths": 12}, "r²SCAN": {"forms": 2, "paths": 1}}, "forms": [{"form": "A", "Ar": {"neighbours_A": {"Mo": [2.7, 2.7, 2.7, 2.7, 2.71, 2.71]}, "next_atom_beyond_those_A": 3.45, "Voronoi_volume_A3": 20.2, "from_the_nearest_Mo_site_A": 1.36, "Bader_charge_e": -0.22}, "emptiest_Mo_site_before_it_was_emptied": {"neighbours_A": {"Mo": [2.73, 2.73, 2.73, 2.73, 2.73, 2.73, 2.73, 2.73, 3.15, 3.15, 3.15, 3.15, 3.15, 3.15]}, "next_atom_beyond_those_A": 4.46, "Voronoi_volume_A3": 15.6}, "nearest_atom_to_that_site_now_A": 1.37, "Ar_to_that_A": 1.37, "over_the_lowest_form_eV": {"r²SCAN": 0.0}}, {"form": "B", "Ar": {"neighbours_A": {"Mo": [2.71, 2.72, 2.77, 2.78, 2.79, 2.79, 2.85, 2.85, 3.14, 3.15, 3.2, 3.2, 3.25, 3.26]}, "next_atom_beyond_those_A": 4.4, "Voronoi_volume_A3": 16.5, "from_the_nearest_Mo_site_A": 0.1, "Bader_charge_e": -0.29}, "emptiest_Mo_site_before_it_was_emptied": {"neighbours_A": {"Mo": [2.73, 2.73, 2.73, 2.73, 2.73, 2.73, 2.73, 2.73, 3.15, 3.15, 3.15, 3.15, 3.15, 3.15]}, "next_atom_beyond_those_A": 4.46, "Voronoi_volume_A3": 15.6}, "nearest_atom_to_that_site_now_A": 2.68, "Ar_to_that_A": 4.36, "over_the_lowest_form_eV": {"r²SCAN": 1.9}}], "lowest_form_over_the_lowest_state_of_Ar_here_eV": {"r²SCAN": 1.16, "PBEsol": 1.44, "RPBE": 1.12}, "main_hops": [{"hop": 1, "between_forms": ["A", "B"], "atoms_that_move_A": [["Mo", 2.7], ["Ar", 1.29]], "Ar_at_the_top": {"neighbours_A": {"Mo": [2.61, 2.62, 2.71, 2.75, 2.88, 2.93, 3.03, 3.04, 3.05, 3.05, 3.27]}, "next_atom_beyond_those_A": 3.46, "Voronoi_volume_A3": 17.3, "Bader_charge_e": -0.27}, "top_over_its_two_ends_eV": {"r²SCAN": [2.59, 0.7]}, "top_over_the_lowest_form_eV": {"r²SCAN": 2.59}}], "lowest_route_in_any_direction": {"hops_in_a_repeat": 4, "repeat_A": 3.15, "highest_hop": 1, "migration_barrier_eV": {"r²SCAN": 2.59, "PBEsol": 2.35, "RPBE": 2.33}}}, {"defect": "Ar as an interstitial, or on a site beside an interstitial Mo atom", "searched": {"PET-MAD": {"starts": 46, "forms": 4, "paths": 310}, "r²SCAN": {"forms": 1, "paths": 4, "further_tops_looked_at": 11}}, "forms": [{"form": "A", "Ar": {"neighbours_A": {"Mo": [2.21, 2.21, 2.21, 2.21]}, "next_atom_beyond_those_A": 2.91, "Voronoi_volume_A3": 13.0, "from_the_nearest_Mo_site_A": 1.76, "Bader_charge_e": -0.53}, "over_the_lowest_form_eV": {"r²SCAN": 0.0}}], "lowest_form_over_the_lowest_state_of_Ar_here_eV": {"r²SCAN": 4.26, "PBEsol": 4.33, "RPBE": 4.32}, "main_hops": [{"hop": 1, "between_forms": ["A", "A"], "atoms_that_move_A": [["Ar", 1.11]], "Ar_at_the_top": {"neighbours_A": {"Mo": [2.19, 2.19, 2.19, 2.46, 2.46]}, "next_atom_beyond_those_A": 2.98, "Voronoi_volume_A3": 13.1, "Bader_charge_e": -0.53}, "top_over_its_two_ends_eV": {"r²SCAN": [0.21, 0.21]}, "top_over_the_lowest_form_eV": {"r²SCAN": 0.21}}], "lowest_route_in_any_direction": {"hops_in_a_repeat": 4, "repeat_A": 3.15, "highest_hop": 1, "migration_barrier_eV": {"r²SCAN": 0.21, "PBEsol": 0.19, "RPBE": 0.2}}}], "at_the_boundary": [{"defect": "Ar on a site", "searched": {"PET-MAD": {"starts": 28, "forms": 13}, "r²SCAN": {"forms": 1}}, "forms": [{"form": "A", "Ar": {"height_A": 0.08, "neighbours_A": {"Mo": [2.54]}, "next_atom_beyond_those_A": 3.05, "Voronoi_volume_A3": 20.5, "from_the_nearest_Mo_site_A": 0.23, "Bader_charge_e": -0.19}, "over_the_lowest_form_eV": {"r²SCAN": 0.0}}], "lowest_form_over_the_lowest_state_of_Ar_here_eV": {"r²SCAN": 0.0, "PBEsol": 0.0, "RPBE": 0.0}}, {"defect": "Ar in place of Mo, with one Mo vacancy", "searched": {"PET-MAD": {"starts": 284, "forms": 236, "paths": 670}, "r²SCAN": {"forms": 27, "paths": 14, "further_tops_looked_at": 34}}, "forms": [{"form": "A", "Ar": {"height_A": 0.09, "neighbours_A": {"Mo": [2.9, 2.93, 2.94, 2.96, 2.97, 2.98]}, "next_atom_beyond_those_A": 3.32, "Voronoi_volume_A3": 22.8, "from_the_nearest_Mo_site_A": 0.81, "Bader_charge_e": -0.16}, "emptiest_Mo_site_before_it_was_emptied": {"height_A": 0.08, "neighbours_A": {"Mo": [2.55, 2.6, 2.64, 2.67, 2.67, 2.67, 2.67, 2.96, 2.97, 3.07, 3.07]}, "next_atom_beyond_those_A": 4.21, "Voronoi_volume_A3": 15.1}, "nearest_atom_to_that_site_now_A": 1.84, "Ar_to_that_A": 1.84, "over_the_lowest_form_eV": {"r²SCAN": 0.0}}, {"form": "B", "Ar": {"height_A": 0.1, "neighbours_A": {"Mo": [2.59, 2.6, 2.65, 2.67]}, "next_atom_beyond_those_A": 3.24, "Voronoi_volume_A3": 21.9, "from_the_nearest_Mo_site_A": 1.04, "Bader_charge_e": -0.19}, "emptiest_Mo_site_before_it_was_emptied": {"height_A": 0.08, "neighbours_A": {"Mo": [2.55, 2.6, 2.64, 2.67, 2.67, 2.67, 2.67, 2.96, 2.97, 3.07, 3.07]}, "next_atom_beyond_those_A": 4.21, "Voronoi_volume_A3": 15.1}, "nearest_atom_to_that_site_now_A": 2.05, "Ar_to_that_A": 2.05, "over_the_lowest_form_eV": {"r²SCAN": 0.46}}, {"form": "C", "Ar": {"height_A": 0.37, "neighbours_A": {"Mo": [2.84, 2.85, 2.85, 2.97, 2.97, 3.19, 3.22, 3.23, 3.23, 3.28, 3.55]}, "next_atom_beyond_those_A": 3.58, "Voronoi_volume_A3": 21.9, "from_the_nearest_Mo_site_A": 0.41, "Bader_charge_e": -0.17}, "emptiest_Mo_site_before_it_was_emptied": {"height_A": 1.47, "neighbours_A": {"Mo": [2.63, 2.64, 2.67, 2.67, 2.68, 2.68, 2.73, 2.85, 3.07, 3.17, 3.17, 3.29, 3.29]}, "next_atom_beyond_those_A": 4.32, "Voronoi_volume_A3": 15.7}, "nearest_atom_to_that_site_now_A": 1.64, "Ar_to_that_A": 2.46, "host_atoms_well_off_their_sites": 1, "over_the_lowest_form_eV": {"r²SCAN": 0.53}}, {"form": "D", "Ar": {"height_A": 0.76, "neighbours_A": {"Mo": [2.6, 2.74, 2.82, 2.87, 2.97, 3.16, 3.18, 3.32]}, "next_atom_beyond_those_A": 3.39, "Voronoi_volume_A3": 22.8, "from_the_nearest_Mo_site_A": 0.95, "Bader_charge_e": -0.18}, "emptiest_Mo_site_before_it_was_emptied": {"height_A": 2.09, "neighbours_A": {"Mo": [2.6, 2.64, 2.72, 2.73, 2.73, 2.8, 2.89, 2.89, 3.12, 3.12, 3.16, 3.17, 3.17]}, "next_atom_beyond_those_A": 4.03, "Voronoi_volume_A3": 16.2}, "nearest_atom_to_that_site_now_A": 1.97, "Ar_to_that_A": 1.97, "over_the_lowest_form_eV": {"r²SCAN": 0.87}}, {"form": "E", "Ar": {"height_A": 1.57, "neighbours_A": {"Mo": [2.47, 2.56]}, "next_atom_beyond_those_A": 2.99, "Voronoi_volume_A3": 19.8, "from_the_nearest_Mo_site_A": 0.68, "Bader_charge_e": -0.23}, "emptiest_Mo_site_before_it_was_emptied": {"height_A": 0.08, "neighbours_A": {"Mo": [2.55, 2.6, 2.64, 2.67, 2.67, 2.67, 2.67, 2.96, 2.97, 3.07, 3.07]}, "next_atom_beyond_those_A": 4.21, "Voronoi_volume_A3": 15.1}, "nearest_atom_to_that_site_now_A": 2.29, "Ar_to_that_A": 3.69, "over_the_lowest_form_eV": {"r²SCAN": 1.28}}, {"form": "F", "Ar": {"height_A": 2.23, "neighbours_A": {"Mo": [2.48, 2.65, 2.73, 2.74]}, "next_atom_beyond_those_A": 3.27, "Voronoi_volume_A3": 21.8, "from_the_nearest_Mo_site_A": 1.17, "Bader_charge_e": -0.21}, "emptiest_Mo_site_before_it_was_emptied": {"height_A": 1.47, "neighbours_A": {"Mo": [2.63, 2.64, 2.67, 2.67, 2.68, 2.68, 2.73, 2.85, 3.07, 3.17, 3.17, 3.29, 3.29]}, "next_atom_beyond_those_A": 4.32, "Voronoi_volume_A3": 15.7}, "nearest_atom_to_that_site_now_A": 1.52, "Ar_to_that_A": 1.52, "host_atoms_well_off_their_sites": 1, "over_the_lowest_form_eV": {"r²SCAN": 1.5}}, {"form": "G", "Ar": {"height_A": 1.27, "neighbours_A": {"Mo": [2.49, 2.55, 2.57, 2.68, 2.86, 2.92, 3.04]}, "next_atom_beyond_those_A": 3.23, "Voronoi_volume_A3": 17.5, "from_the_nearest_Mo_site_A": 0.4, "Bader_charge_e": -0.3}, "emptiest_Mo_site_before_it_was_emptied": {"height_A": 1.47, "neighbours_A": {"Mo": [2.63, 2.64, 2.67, 2.67, 2.68, 2.68, 2.73, 2.85, 3.07, 3.17, 3.17, 3.29, 3.29]}, "next_atom_beyond_those_A": 4.32, "Voronoi_volume_A3": 15.7}, "nearest_atom_to_that_site_now_A": 1.61, "Ar_to_that_A": 4.23, "host_atoms_well_off_their_sites": 3, "over_the_lowest_form_eV": {"r²SCAN": 2.1}}], "lowest_form_over_the_lowest_state_of_Ar_here_eV": {"r²SCAN": 0.84, "PBEsol": 1.0, "RPBE": 0.82}, "main_hops": [{"hop": 1, "between_forms": ["D", "E"], "atoms_that_move_A": [["Mo", 2.54], ["Ar", 1.46]], "Ar_at_the_top": {"height_A": 1.43, "neighbours_A": {"Mo": [2.44, 2.58]}, "next_atom_beyond_those_A": 2.93, "Voronoi_volume_A3": 20.8, "Bader_charge_e": -0.21}, "top_over_its_two_ends_eV": {"r²SCAN": [1.07, 0.66]}, "top_over_the_lowest_form_eV": {"r²SCAN": 1.94}}, {"hop": 2, "between_forms": ["B", "C"], "atoms_that_move_A": [["Mo", 2.67], ["Mo", 1.28], ["Ar", 0.88]], "Ar_at_the_top": {"height_A": 0.16, "neighbours_A": {"Mo": [2.67, 2.71]}, "next_atom_beyond_those_A": 3.03, "Voronoi_volume_A3": 20.4, "Bader_charge_e": -0.2}, "top_over_its_two_ends_eV": {"r²SCAN": [1.52, 1.45]}, "top_over_the_lowest_form_eV": {"r²SCAN": 1.98}}, {"hop": 3, "between_forms": ["G", "F"], "atoms_that_move_A": [["Mo", 2.62], ["Ar", 1.42], ["Mo", 1.27]], "Ar_at_the_top": {"height_A": 1.88, "neighbours_A": {"Mo": [2.51, 2.57, 2.63, 2.73, 2.8]}, "next_atom_beyond_those_A": 3.11, "Voronoi_volume_A3": 19.3, "Bader_charge_e": -0.25}, "top_over_its_two_ends_eV": {"r²SCAN": [0.86, 1.46]}, "top_over_the_lowest_form_eV": {"r²SCAN": 2.96}}], "lowest_route_along_[1-10]": {"hops_in_a_repeat": 8, "repeat_A": {"[1-10]": 4.46, "[22-1]": 0.0}, "highest_hop": 2, "migration_barrier_eV": {"r²SCAN": 1.98, "PBEsol": 1.78, "RPBE": 1.82}}, "lowest_route_along_[22-1]": {"highest_hop": 3, "migration_barrier_eV": {"r²SCAN": 2.96, "PBEsol": 2.74, "RPBE": 2.83}}}, {"defect": "Ar as an interstitial, or on a site beside an interstitial Mo atom", "searched": {"PET-MAD": {"starts": 202, "forms": 100, "paths": 1142}, "r²SCAN": {"forms": 19, "paths": 16, "further_tops_looked_at": 38}}, "forms": [{"form": "A", "Ar": {"height_A": 0.09, "neighbours_A": {"Mo": [2.38, 2.47, 2.48, 2.53, 2.63, 2.65, 2.92]}, "next_atom_beyond_those_A": 3.38, "Voronoi_volume_A3": 15.6, "from_the_nearest_Mo_site_A": 1.46, "Bader_charge_e": -0.37}, "host_atoms_well_off_their_sites": 1, "over_the_lowest_form_eV": {"r²SCAN": 0.0}}, {"form": "B", "Ar": {"height_A": 0.08, "neighbours_A": {"Mo": [2.38, 2.47, 2.47, 2.53, 2.63, 2.64, 2.91]}, "next_atom_beyond_those_A": 3.38, "Voronoi_volume_A3": 15.6, "from_the_nearest_Mo_site_A": 1.46, "Bader_charge_e": -0.37}, "host_atoms_well_off_their_sites": 1, "over_the_lowest_form_eV": {"r²SCAN": 0.03}}, {"form": "C", "Ar": {"height_A": 1.56, "neighbours_A": {"Mo": [2.4, 2.46, 2.51, 2.55, 2.77, 2.85, 2.93]}, "next_atom_beyond_those_A": 3.25, "Voronoi_volume_A3": 16.4, "from_the_nearest_Mo_site_A": 1.44, "Bader_charge_e": -0.32}, "host_atoms_well_off_their_sites": 3, "over_the_lowest_form_eV": {"r²SCAN": 0.61}}, {"form": "D", "Ar": {"height_A": 1.1, "neighbours_A": {"Mo": [2.27, 2.32, 2.38, 2.42, 2.65]}, "next_atom_beyond_those_A": 3.1, "Voronoi_volume_A3": 15.2, "from_the_nearest_Mo_site_A": 1.26, "Bader_charge_e": -0.41}, "host_atoms_well_off_their_sites": 1, "over_the_lowest_form_eV": {"r²SCAN": 1.01}}, {"form": "E", "Ar": {"height_A": 0.47, "neighbours_A": {"Mo": [2.39, 2.4, 2.57, 2.6, 2.86]}, "next_atom_beyond_those_A": 3.2, "Voronoi_volume_A3": 17.6, "from_the_nearest_Mo_site_A": 1.13, "Bader_charge_e": -0.3}, "Mo_atom_farthest_off_a_site": {"height_A": 0.4, "neighbours_A": {"Mo": [2.35, 2.35]}, "next_atom_beyond_those_A": 2.6, "Voronoi_volume_A3": 16.5, "from_the_nearest_Mo_site_A": 1.26}, "Ar_to_that_A": 3.23, "host_atoms_well_off_their_sites": 3, "over_the_lowest_form_eV": {"r²SCAN": 1.84}}, {"form": "F", "Ar": {"height_A": 0.1, "neighbours_A": {"Mo": [2.46, 2.46, 2.56, 2.77, 2.8]}, "next_atom_beyond_those_A": 3.29, "Voronoi_volume_A3": 19.2, "from_the_nearest_Mo_site_A": 1.4, "Bader_charge_e": -0.25}, "host_atoms_well_off_their_sites": 3, "over_the_lowest_form_eV": {"r²SCAN": 1.87}}], "lowest_form_over_the_lowest_state_of_Ar_here_eV": {"r²SCAN": 1.22, "PBEsol": 1.01, "RPBE": 1.35}, "main_hops": [{"hop": 1, "between_forms": ["C", "one that isn't listed"], "atoms_that_move_A": [["Ar", 1.59], ["Mo", 1.31], ["Mo", 1.06]], "Ar_at_the_top": {"height_A": 1.36, "neighbours_A": {"Mo": [2.34, 2.38, 2.43, 2.56, 2.71, 2.94]}, "next_atom_beyond_those_A": 3.0, "Voronoi_volume_A3": 15.6, "Bader_charge_e": -0.37}, "top_over_the_lowest_form_eV": {"r²SCAN": 1.19}}, {"hop": 2, "between_forms": ["C", "D"], "atoms_that_move_A": [["Ar", 1.94], ["Mo", 1.32]], "Ar_at_the_top": {"height_A": 1.4, "neighbours_A": {"Mo": [2.28, 2.4, 2.52, 2.56, 2.59, 2.77]}, "next_atom_beyond_those_A": 3.01, "Voronoi_volume_A3": 15.2, "Bader_charge_e": -0.4}, "top_over_its_two_ends_eV": {"r²SCAN": [0.63, 0.23]}, "top_over_the_lowest_form_eV": {"r²SCAN": 1.24}}, {"hop": 3, "between_forms": ["F", "one that isn't listed"], "atoms_that_move_A": [["Mo", 1.52], ["Mo", 1.46]], "Mo_at_the_top": {"height_A": 1.3, "neighbours_A": {"Mo": [2.34, 2.52, 2.54, 2.58, 2.62, 2.77, 2.82]}, "next_atom_beyond_those_A": 3.15, "Voronoi_volume_A3": 15.7, "Bader_charge_e": -0.11}, "top_over_the_lowest_form_eV": {"r²SCAN": 2.36}}, {"hop": 4, "between_forms": ["F", "E"], "atoms_that_move_A": [["Ar", 2.22], ["Mo", 1.93], ["Mo", 1.66], ["Mo", 0.98], ["Mo", 0.8]], "Ar_at_the_top": {"height_A": 0.13, "neighbours_A": {"Mo": [2.42, 2.45, 2.47, 2.59, 2.61, 2.83]}, "next_atom_beyond_those_A": 3.13, "Voronoi_volume_A3": 15.8, "Bader_charge_e": -0.39}, "top_over_its_two_ends_eV": {"r²SCAN": [0.54, 0.57]}, "top_over_the_lowest_form_eV": {"r²SCAN": 2.41}}], "lowest_route_along_[1-10]": {"hops_in_a_repeat": 5, "repeat_A": {"[1-10]": 4.46, "[22-1]": 0.0}, "highest_hop": 2, "migration_barrier_eV": {"r²SCAN": 1.24, "PBEsol": 1.21, "RPBE": 1.16}}, "lowest_route_along_[22-1]": {"hops_in_a_repeat": 6, "repeat_A": {"[1-10]": 2.23, "[22-1]": 4.73}, "highest_hop": 4, "migration_barrier_eV": {"r²SCAN": 2.41, "PBEsol": 2.49, "RPBE": 2.16}}}], "result": {"in the perfect crystal": {"carried_in_r²SCAN_by": "Ar in place of Mo, with one Mo vacancy", "activation_energy_eV": {"r²SCAN": 3.76, "PBEsol": 3.79, "RPBE": 3.45}}, "along [1-10]": {"carried_in_r²SCAN_by": "Ar as an interstitial, or on a site beside an interstitial Mo atom", "activation_energy_eV": {"r²SCAN": 2.46, "PBEsol": 2.22, "RPBE": 2.51}}, "along [22-1]": {"carried_in_r²SCAN_by": "Ar as an interstitial, or on a site beside an interstitial Mo atom", "activation_energy_eV": {"r²SCAN": 3.63, "PBEsol": 3.5, "RPBE": 3.52}}, "segregation_energy_eV_negative_if_bound": {"r²SCAN": -2.71, "PBEsol": -2.24, "RPBE": -2.44}, "easiest_top_over_the_lowest_state_in_the_perfect_crystal_eV": {"r²SCAN": -0.25, "PBEsol": -0.02, "RPBE": 0.07}, "easiest_direction_less_the_perfect_crystal_eV": {"r²SCAN": -1.29, "PBEsol": -1.57, "RPBE": -0.94}, "agreement": "The methods agree on the sign. In r²SCAN, PBEsol and RPBE the activation energy is lower along the boundary. They span 0.63 eV, or 40% of the largest.", "with_the_segregation_energy_counted": {"about": "That difference plus the segregation energy is the change in the activation energy of the flux of Ar, while it's dilute and in equilibrium with the perfect crystal. A strongly bound one soon fills its sites, and then gains less.", "easiest_direction_less_the_perfect_crystal_eV": {"r²SCAN": -4.0, "PBEsol": -3.81, "RPBE": -3.38}, "agreement": "The methods agree on the sign. In r²SCAN, PBEsol and RPBE that flux has a lower activation energy along the boundary. They span 0.62 eV, or 16% of the largest."}, "log10_rates": {"about": "The common logarithm of (kT/h) exp(−E/kT), per second, with that activation energy as E. The prefactor is assumed, and entropies and correlation are left out, so it may be off by a few powers of ten.", "at_100_C": {"easiest direction": {"r²SCAN": -20.3, "PBEsol": -17.1, "RPBE": -21.0, "spread": 3.9}, "perfect crystal": {"r²SCAN": -37.9, "PBEsol": -38.3, "RPBE": -33.7, "spread": 4.6}}, "at_400_C": {"easiest direction": {"r²SCAN": -5.3, "PBEsol": -3.5, "RPBE": -5.6, "spread": 2.1}, "perfect crystal": {"r²SCAN": -15.0, "PBEsol": -15.2, "RPBE": -12.7, "spread": 2.5}}}}, "structures": {"of": "Ar as an interstitial, or on a site beside an interstitial Mo atom, at the boundary, relaxed in r²SCAN", "cell_A": [[8.9117, 0.0, 0.0], [0.0, 9.4523, 0.0], [0.0, 0.0, 27.2938]], "boundary_at_z_A": 13.65, "symbols": "Mo Mo Mo Mo Mo Mo Mo Mo Mo Mo Mo Mo Mo Mo Mo Mo Mo Mo Mo Mo Mo Mo Mo Mo Mo Mo Mo Mo Mo Mo Mo Mo Mo Mo Mo Mo Mo Mo Mo Mo Mo Mo Mo Mo Mo Mo Mo Mo Mo Mo Mo Mo Mo Mo Mo Mo Mo Mo Mo Mo Mo Mo Mo Mo Mo Mo Mo Mo Mo Mo Mo Mo Mo Mo Mo Mo Mo Mo Mo Mo Mo Mo Mo Mo Mo Mo Mo Mo Mo Mo Mo Mo Mo Mo Mo Mo Mo Mo Mo Mo Mo Mo Mo Mo Mo Mo Mo Mo Mo Mo Mo Mo Mo Mo Mo Mo Mo Mo Mo Mo Mo Mo Mo Mo Mo Mo Mo Mo Mo Mo Mo Mo Mo Mo Mo Mo Mo Mo Mo Mo Mo Mo Mo Mo Ar", "lowest_form_A": [[1.11, 3.7, 0.08], [1.11, 1.07, 0.3], [-1.11, 3.19, 1.47], [3.34, 0.53, 25.36], [-1.11, 3.08, 26.03], [5.57, 3.7, 0.08], [5.57, 1.07, 0.3], [3.34, 3.19, 1.47], [7.8, 0.53, 25.36], [3.34, 3.08, 26.03], [3.34, 8.43, 0.08], [3.34, 5.8, 0.3], [1.11, 7.92, 1.47], [5.57, 5.26, 25.36], [1.11, 7.8, 26.03], [7.8, 8.43, 0.08], [7.8, 5.8, 0.3], [5.57, 7.92, 1.47], [10.03, 5.26, 25.36], [5.57, 7.8, 26.03], [3.34, 0.62, 2.07], [1.12, 2.65, 2.84], [1.12, 0.05, 3.54], [3.34, 2.12, 4.33], [1.12, 4.24, 5.02], [1.12, 1.61, 5.78], [-1.11, 3.72, 6.49], [3.35, 1.07, 7.29], [1.12, 3.18, 7.98], [1.12, 0.56, 8.73], [-1.11, 2.68, 9.45], [3.35, 0.02, 10.25], [1.11, 2.16, 10.95], [-1.11, 4.17, 11.66], [3.32, 1.65, 12.37], [0.98, 1.12, 13.74], [1.11, 3.61, 14.0], [3.32, 1.57, 15.14], [-1.12, 4.11, 15.8], [1.11, 2.08, 16.56], [1.11, 4.67, 17.24], [-1.11, 2.6, 18.05], [1.11, 0.48, 18.77], [1.12, 3.1, 19.51], [3.34, 0.99, 20.21], [-1.12, 3.64, 21.0], [1.11, 1.53, 21.71], [1.11, 4.15, 22.45], [3.34, 2.02, 23.16], [-1.11, 4.68, 23.95], [1.11, 2.56, 24.66], [7.8, 0.62, 2.07], [5.57, 2.65, 2.84], [5.57, 0.06, 3.54], [7.8, 2.12, 4.33], [5.57, 4.24, 5.03], [5.57, 1.61, 5.78], [3.34, 3.72, 6.5], [7.79, 1.07, 7.28], [5.57, 3.19, 7.99], [5.56, 0.56, 8.73], [3.34, 2.67, 9.46], [7.8, 0.03, 10.22], [5.57, 2.15, 10.96], [3.35, 4.16, 11.7], [7.8, 1.67, 12.34], [5.6, 1.14, 13.74], [5.56, 3.71, 14.02], [7.79, 1.6, 15.16], [3.35, 4.1, 15.77], [5.56, 2.07, 16.55], [5.57, 4.66, 17.26], [3.33, 2.6, 18.03], [5.56, 0.48, 18.77], [5.56, 3.1, 19.5], [7.79, 0.99, 20.21], [3.34, 3.64, 21.0], [5.57, 1.52, 21.71], [5.57, 4.14, 22.45], [7.8, 2.02, 23.17], [3.34, 4.68, 23.95], [5.57, 2.56, 24.66], [5.57, 5.35, 2.08], [3.34, 7.38, 2.85], [3.34, 4.78, 3.54], [5.57, 6.85, 4.33], [3.34, 8.97, 5.03], [3.34, 6.34, 5.79], [1.12, 8.45, 6.5], [5.57, 5.8, 7.28], [3.34, 7.91, 7.99], [3.35, 5.28, 8.75], [1.12, 7.39, 9.44], [5.58, 4.72, 10.22], [3.36, 6.85, 10.95], [1.04, 8.95, 11.54], [5.62, 6.26, 12.33], [3.37, 5.7, 13.72], [4.28, 8.34, 13.73], [5.62, 6.23, 15.16], [1.04, 8.9, 15.94], [3.35, 6.79, 16.52], [3.35, 9.4, 17.25], [1.11, 7.32, 18.05], [3.34, 5.21, 18.72], [3.34, 7.83, 19.49], [5.57, 5.72, 20.21], [1.12, 8.36, 21.0], [3.34, 6.24, 21.7], [3.34, 8.87, 22.45], [5.57, 6.75, 23.17], [1.12, 9.41, 23.96], [3.34, 7.28, 24.66], [10.03, 5.35, 2.08], [7.8, 7.38, 2.85], [7.8, 4.78, 3.54], [10.03, 6.85, 4.33], [7.8, 8.97, 5.02], [7.8, 6.34, 5.78], [5.57, 8.44, 6.5], [10.03, 5.8, 7.28], [7.8, 7.91, 7.97], [7.8, 5.28, 8.73], [5.58, 7.39, 9.45], [10.03, 4.73, 10.22], [7.79, 6.85, 10.93], [5.64, 8.94, 11.62], [9.98, 6.19, 12.29], [7.82, 5.74, 13.72], [7.45, 8.37, 13.77], [9.98, 6.18, 15.19], [5.63, 8.88, 15.86], [7.78, 6.8, 16.55], [7.8, 9.4, 17.27], [5.58, 7.31, 18.05], [7.8, 5.2, 18.74], [7.8, 7.82, 19.5], [10.03, 5.72, 20.21], [5.57, 8.36, 21.0], [7.8, 6.24, 21.71], [7.8, 8.87, 22.45], [10.03, 6.75, 23.17], [5.57, 9.41, 23.95], [7.8, 7.28, 24.66], [1.91, 8.22, 13.74]], "top_of_the_easiest_route_A": [[1.11, 3.7, 0.08], [1.11, 1.07, 0.3], [-1.11, 3.19, 1.47], [3.34, 0.53, 25.36], [-1.11, 3.08, 26.03], [5.57, 3.7, 0.08], [5.57, 1.07, 0.3], [3.34, 3.19, 1.47], [7.8, 0.53, 25.36], [3.34, 3.08, 26.03], [3.34, 8.43, 0.08], [3.34, 5.8, 0.3], [1.11, 7.92, 1.47], [5.57, 5.26, 25.36], [1.11, 7.8, 26.03], [7.8, 8.43, 0.08], [7.8, 5.8, 0.3], [5.57, 7.92, 1.47], [10.03, 5.26, 25.36], [5.57, 7.8, 26.03], [3.34, 0.62, 2.07], [1.12, 2.64, 2.84], [1.12, 0.04, 3.54], [3.35, 2.11, 4.31], [1.12, 4.22, 5.02], [1.12, 1.59, 5.78], [-1.11, 3.69, 6.5], [3.35, 1.06, 7.24], [1.11, 3.15, 7.98], [1.11, 0.52, 8.73], [-1.11, 2.63, 9.46], [3.35, 0.02, 10.1], [1.13, 2.1, 10.93], [-1.11, 4.12, 11.7], [3.35, 1.58, 12.32], [1.13, 3.62, 13.44], [3.34, 1.78, 15.12], [-1.12, 4.15, 15.81], [1.11, 2.12, 16.52], [1.1, 4.69, 17.26], [-1.11, 2.64, 18.03], [1.12, 0.52, 18.77], [1.11, 3.12, 19.5], [3.34, 1.02, 20.21], [-1.12, 3.66, 21.0], [1.11, 1.54, 21.71], [1.11, 4.16, 22.45], [3.34, 2.04, 23.16], [-1.11, 4.69, 23.96], [1.11, 2.56, 24.66], [7.8, 0.62, 2.07], [5.57, 2.64, 2.84], [5.57, 0.04, 3.54], [7.8, 2.1, 4.32], [5.58, 4.22, 5.02], [5.58, 1.59, 5.78], [3.35, 3.7, 6.49], [7.8, 1.05, 7.26], [5.58, 3.15, 7.98], [5.58, 0.52, 8.73], [3.35, 2.63, 9.44], [7.8, -0.02, 10.22], [5.57, 2.1, 10.93], [3.35, 4.13, 11.76], [7.8, 1.55, 12.36], [5.6, 1.04, 13.74], [5.56, 3.62, 13.44], [7.8, 1.62, 15.12], [3.34, 4.16, 15.79], [5.57, 2.12, 16.52], [5.59, 4.69, 17.26], [3.34, 2.65, 18.04], [5.56, 0.52, 18.77], [5.57, 3.12, 19.5], [7.8, 1.02, 20.21], [3.34, 3.65, 21.01], [5.58, 1.54, 21.71], [5.57, 4.16, 22.45], [7.8, 2.03, 23.17], [3.34, 4.69, 23.96], [5.57, 2.56, 24.66], [5.57, 5.34, 2.07], [3.34, 7.37, 2.84], [3.34, 4.77, 3.54], [5.57, 6.83, 4.32], [3.35, 8.95, 5.01], [3.34, 6.31, 5.78], [1.12, 8.42, 6.49], [5.58, 5.77, 7.27], [3.34, 7.88, 7.96], [3.34, 5.22, 8.74], [1.11, 7.35, 9.43], [5.58, 4.7, 10.24], [3.35, 6.79, 10.84], [1.09, 8.86, 11.65], [5.59, 6.26, 12.36], [3.35, 5.76, 13.73], [3.36, 8.39, 12.76], [5.63, 6.25, 15.15], [0.94, 8.89, 15.88], [3.34, 6.68, 16.66], [3.34, 9.49, 17.35], [1.1, 7.36, 18.06], [3.34, 5.21, 18.78], [3.34, 7.85, 19.52], [5.57, 5.74, 20.21], [1.11, 8.38, 21.01], [3.34, 6.26, 21.71], [3.34, 8.89, 22.46], [5.57, 6.76, 23.17], [1.11, 9.42, 23.96], [3.34, 7.29, 24.67], [10.03, 5.34, 2.07], [7.8, 7.37, 2.84], [7.8, 4.77, 3.54], [10.03, 6.83, 4.32], [7.8, 8.95, 5.01], [7.8, 6.31, 5.78], [5.57, 8.42, 6.49], [10.03, 5.77, 7.27], [7.8, 7.87, 7.97], [7.8, 5.24, 8.75], [5.58, 7.35, 9.43], [10.03, 4.7, 10.24], [7.8, 6.81, 10.94], [5.61, 8.86, 11.64], [10.02, 6.26, 12.36], [7.8, 5.74, 13.75], [7.8, 8.36, 13.46], [9.96, 6.24, 15.15], [5.73, 8.89, 15.87], [7.8, 6.8, 16.54], [7.79, 9.44, 17.25], [5.58, 7.36, 18.05], [7.8, 5.23, 18.76], [7.8, 7.86, 19.51], [10.02, 5.74, 20.21], [5.57, 8.38, 21.01], [7.8, 6.27, 21.71], [7.8, 8.88, 22.46], [10.02, 6.76, 23.17], [5.57, 9.42, 23.96], [7.8, 7.29, 24.67], [1.09, 1.04, 13.74], [3.32, -0.99, 15.04]]}, "notes_on_the_results": {"doubts": ["For Ar as an interstitial, or on a site beside an interstitial Mo atom, at the boundary: its highest hop along [22-1] moves 5 atoms at once, by 7.6 Å in all, in a cell only 8.9 Å wide, so its barrier may depend on that width."]}, "run_times": ["search for forms and paths on the learned potential PET-MAD, 41 runs (127 to 145 atoms): 1 to 3,125 s each on 8 vCPUs (AMD EPYC 9755).", "search for forms and paths on the learned potential PET-MAD, 2 runs (143 to 145 atoms): 4,220 to 8,729 s each on 16 vCPUs (AMD EPYC 9755).", "force constants on the learned potential PET-MAD, from which DFT's optimiser starts, 29 runs (143 to 145 atoms): 41 to 245 s each on 8 vCPUs (AMD EPYC 9755).", "r²SCAN relaxations of forms, paths and saddles in the DFT code, 37 runs (143 to 145 atoms): 15 to 427 s each on one H100.", "r²SCAN single point, with a search for lower electronic states, in the DFT code, 27 runs (127 to 145 atoms): 31 to 59 s each on one H100.", "PBEsol stresses of the perfect crystal, for its lattice, in the DFT code (1 atoms): 5 s on 16 vCPUs (AMD EPYC).", "PBEsol single point, with a search for lower electronic states, in the DFT code, 17 runs (127 to 145 atoms): 21 to 29 s each on one H100.", "RPBE stresses of the perfect crystal, for its lattice, in the DFT code (1 atoms): 4 s on 16 vCPUs (AMD EPYC).", "RPBE single point, with a search for lower electronic states, in the DFT code, 17 runs (127 to 145 atoms): 16 to 44 s each on one H100.", "r²SCAN single point, with a search for lower electronic states, in the DFT code (144 atoms): 53 s on one H200.", "r²SCAN relaxations of forms, paths and saddles in the DFT code, 16 runs (127 to 129 atoms): 251 to 1,438 s each on 8 vCPUs (AMD EPYC 9755).", "r²SCAN relaxations of forms, paths and saddles in the DFT code, in which at least one calculation stopped for want of memory: 308 s on 8 vCPUs (AMD EPYC 9755).", "r²SCAN relaxations of forms, paths and saddles in the DFT code (129 atoms): 1,036 s on 16 vCPUs (Intel Xeon 6975P-C).", "r²SCAN single point, with a search for lower electronic states, in the DFT code (128 atoms): 265 s on 16 vCPUs (AMD EPYC).", "PBEsol single point, with a search for lower electronic states, in the DFT code (128 atoms): 200 s on 16 vCPUs (AMD EPYC).", "RPBE single point, with a search for lower electronic states, in the DFT code (128 atoms): 136 s on 16 vCPUs (AMD EPYC)."]}